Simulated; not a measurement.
{"material": "amorphous Sb₅₀Ge₁₇Se₃₃", "nominal_atomic_percent": {"Ge": 17.0, "Sb": 50.0, "Se": 33.0}, "how_its_cells_were_made": "A learned potential (a NEP) cooled 6 melts of about 100 atoms (starting temperature 1200 K) at 0.7 K/ps, under 0.3 GPa, and another, PET-MAD, annealed them. VASP, in r²SCAN+rVV10 without spin, then relaxed each glass's atoms and volume at 0 K. The melts were cooled under a load, which was chosen to bring six trial glasses near their measured densities. So fast a quench leaves more disorder than a real glass has, and the composition may really crystallise or unmix.", "cell": "Number 5 of 6. One cell's values scatter about the glass's.", "atoms_in_the_cell": {"Ge": 17, "Sb": 50, "Se": 33}, "structure": {"method": "A learned potential's quench, last relaxed in r²SCAN+rVV10 by our DFT code.", "cubic_cell_side_angstrom": 14.366, "positions_angstrom": {"Ge": [[13.52, 6.7, 12.17], [10.03, 11.97, 8.76], [8.77, 8.31, 2.61], [1.83, 5.44, 13.81], [7.53, 4.73, 2.73], [2.13, 5.83, 6.81], [5.12, 7.87, 3.79], [12.45, 12.37, 14.08], [12.93, 11.64, 6.16], [5.68, 7.32, 12.24], [2.64, 5.54, 11.46], [2.24, 5.38, 2.84], [3.51, 2.37, 8.8], [11.02, 5.35, 3.9], [8.97, 0.77, 9.35], [10.17, 9.58, 14.16], [5.63, 13.52, 1.11]], "Sb": [[11.68, 10.7, 1.67], [3.14, 13.31, 12.39], [10.73, 13.73, 12.48], [5.53, 9.83, 8.41], [12.9, 6.26, 2.27], [0.7, 2.68, 8.85], [4.35, 11.31, 1.88], [6.08, 14.2, 6.64], [2.49, 8.01, 2.66], [12.11, 4.57, 12.87], [0.36, 0.77, 5.29], [10.11, 0.26, 5.84], [11.87, 8.77, 7.82], [4.93, 14.22, 9.29], [4.83, 11.52, 6.2], [12.17, 1.4, 1.95], [14.1, 3.56, 5.72], [0.54, 7.75, 14.31], [9.83, 0.19, 0.76], [1.22, 9.2, 7.94], [2.7, 12.94, 7.89], [7.41, 13.04, 13.49], [11.22, 3.57, 5.92], [11.98, 3.29, 10.22], [6.79, 11.98, 9.8], [9.29, 12.08, 2.4], [0.06, 0.0, 8.05], [4.91, 2.05, 3.72], [11.19, 10.23, 11.66], [5.41, 11.43, 12.24], [2.48, 9.13, 12.68], [6.43, 10.26, 4.11], [8.36, 2.51, 13.96], [8.85, 6.3, 11.52], [2.17, 11.45, 0.02], [2.55, 1.15, 2.24], [14.21, 8.35, 3.95], [14.19, 14.22, 0.54], [2.79, 13.02, 3.64], [8.35, 5.99, 8.66], [5.85, 6.57, 6.03], [14.36, 3.9, 2.82], [6.83, 3.62, 9.38], [7.59, 8.95, 6.49], [12.45, 13.78, 4.19], [0.4, 12.02, 2.36], [1.23, 1.81, 11.61], [11.11, 5.4, 8.18], [0.17, 3.35, 13.76], [4.16, 0.97, 14.22]], "Se": [[3.26, 4.6, 4.84], [0.61, 6.04, 10.28], [6.65, 6.91, 2.02], [11.8, 7.82, 10.88], [3.53, 4.66, 0.92], [4.73, 4.26, 7.95], [7.58, 8.63, 11.64], [9.64, 7.12, 4.58], [9.16, 12.24, 6.42], [3.86, 1.06, 5.98], [12.61, 11.3, 8.62], [9.82, 7.36, 0.49], [9.77, 4.13, 2.2], [7.93, 2.15, 7.52], [6.4, 3.16, 1.29], [11.58, 9.74, 5.42], [6.48, 14.31, 3.24], [3.26, 8.07, 6.68], [6.85, 1.15, 12.4], [7.17, 4.48, 5.04], [0.89, 10.8, 5.93], [13.56, 10.74, 12.69], [9.54, 2.7, 10.93], [14.26, 6.83, 6.04], [4.17, 7.11, 10.41], [8.06, 10.69, 0.55], [2.46, 10.98, 9.55], [3.49, 3.27, 11.31], [11.23, 0.54, 8.15], [12.74, 0.75, 11.66], [4.41, 8.11, 14.09], [6.67, 5.19, 12.53], [9.52, 9.41, 8.86]]}}, "density": {"method": "The volume that VASP's r²SCAN+rVV10 gave after the learned potential's quench.", "known_error": "It was about 4% under the measured density in 32 chalcogenide glasses and films.", "g_per_cm3": 5.56}, "thermal_conductivity": {"method": "Calculated by the harmonic theory of Allen and Feldman, in r²SCAN+rVV10 without spin, by our plane-wave PAW DFT code. That relaxed the cell's atoms again at its volume, to 0.003 eV/Å, and found its force constants by perturbation theory, at 300 eV and Γ. They were interpolated to 4×4×4 wavevectors. The long-ranged forces of the Born charges are left out in this cell, where the filled and empty levels at that k-point, which may be a defect's, lie within 0.5 eV, and the levels there are smeared by 0.05 eV. A mode's diffusivity sums its couplings to the others by the heat flux, and we gave that sum's delta function a Gaussian's standard deviation of 0.35 meV, which is four spacings of the lower half of the modes. The modes have Bose–Einstein statistics, and the structure is frozen at every temperature. Anharmonicity, the long free paths of sound waves, any electrons' heat and a film's interfaces are left out.", "known_error": "It usually reads low, and it failed its check on changes. For about 35 chalcogenide glasses and films at room temperature, it gave a median of about 0.75 of the measured value, and 0.6 to 1.15 for eight in ten. Most bulk selenides read about 0.7, as did Ge₂Sb₂Te₅, the best-measured film, while one laboratory's films and two Te-rich glasses mostly read high. It followed the changes among bulk Ge–Ga–Se glasses, but among like tellurides it did worse than assuming none. Other temperatures are unchecked, and many such glasses soften or crystallise below 600 K.", "cautions": ["Some of these results are doubtful; see the notes after them."], "at_300_k_w_per_m_k": 0.156, "along_x_y_and_z_at_300_k_w_per_m_k": [0.163, 0.158, 0.145], "by_temperature_w_per_m_k": {"100 K": 0.144, "150 K": 0.151, "200 K": 0.154, "250 K": 0.155, "300 K": 0.156, "400 K": 0.156, "500 K": 0.157, "600 K": 0.157}, "notes_on_the_results": {"cautions": ["In this cell, some interpolated modes away from Γ are imaginary, and are left out."]}}, "run_times": ["r²SCAN+rVV10 relaxation, perturbation theory and Allen–Feldman sums in our DFT code (100 atoms): 896 s on 16 vCPUs (AMD EPYC)."]}